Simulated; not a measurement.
{"series": "Core levels of the products of the adsorption of GaMe3 on amorphous Al₂O₃", "what_changes": "how the surface is ended", "about": "These values are gathered from the members' own records, and the series may have further members that aren't given here. A pair of members is compared in the methods that have both. The methods disagree on it if two put it in opposite orders, each by more than any stated margin, and it's otherwise too close to tell if one is within that margin. Signs are counted likewise. A percentage is null where the mean size is within the margin. Agreement between methods doesn't show that they're right.", "quantities": [{"quantity": "Ga 2p3/2 binding energy from the clean face's vacuum level, in eV", "methods_and_checks": ["Plane-wave PAW DFT in VASP 6.6.1, as the difference of total energies with and without a core hole, corrected on a surface for the hole's periodic images. Each functional takes the same structure, which r²SCAN+rVV10 in our DFT code relaxed, mostly from a learned potential's proposal. Each element's binding energies are tied to one measured line, so the functionals' agreement on their size shows little, and it's their changes between members that test them. The runs have a frozen core, and on our test molecules r²SCAN's 2p shifts of Al, Si, P and S were on average 6 to 7% larger than all-electron PySCF's, by up to 0.6 eV, and some metals' were off by as large a share or more. A small shift whose initial- and final-state parts nearly cancel can be off by a larger one. A member with unlike atoms of an element gives the sort that its note names. Unless the quantity names an element, that atom can be of another element from one member to the next, as the one that binds comes first. Outside metals each face has its own zero, its vacuum level, so a change of binding energy between faces includes that of their potentials, and spectra wouldn't show it as it stands. Members can differ in their site and coverage, and their own records have the known errors."], "members": [{"member": "bare amorphous Al₂O₃", "note": "2p3/2 of Ga in C2H6Ga, bonded to 2 C, and to 2 O of the surface; its sort is unchecked against measurements", "r²SCAN": 1122.9, "HSE06": 1122.94, "PBEsol": 1122.74}, {"member": "amorphous Al₂O₃ with 7.2 F per nm²", "note": "2p3/2 of Ga in C2H6Ga, bonded to 2 C, and to F of the surface; its sort is unchecked against measurements", "r²SCAN": 1125.54, "HSE06": 1125.63, "PBEsol": 1125.31}], "agreement": {"margin": 0.1, "all methods": {"on_each_member's_sign": {"agree": 2, "disagree": 0}, "on_each_pair's_order": {"agree": 1, "disagree": 0}}, "HSE06 against r²SCAN": {"on_each_member's_sign": {"agree": 2, "disagree": 0}, "on_each_pair's_order": {"agree": 1, "disagree": 0}, "mean_difference": 0.065, "mean_absolute_difference_as_percent_of_the_mean_size": 0.0, "mean_absolute_difference_in_changes_between_members_as_percent_of_their_mean_size": 1.9}, "PBEsol against r²SCAN": {"on_each_member's_sign": {"agree": 2, "disagree": 0}, "on_each_pair's_order": {"agree": 1, "disagree": 0}, "mean_difference": -0.195, "mean_absolute_difference_as_percent_of_the_mean_size": 0.0, "mean_absolute_difference_in_changes_between_members_as_percent_of_their_mean_size": 2.7}}}, {"quantity": "shift from free GaMe3's Ga bonded to 3 C, in eV", "methods_and_checks": ["Plane-wave PAW DFT in VASP 6.6.1, as the difference of total energies with and without a core hole, corrected on a surface for the hole's periodic images. Each functional takes the same structure, which r²SCAN+rVV10 in our DFT code relaxed, mostly from a learned potential's proposal. Each element's binding energies are tied to one measured line, so the functionals' agreement on their size shows little, and it's their changes between members that test them. The runs have a frozen core, and on our test molecules r²SCAN's 2p shifts of Al, Si, P and S were on average 6 to 7% larger than all-electron PySCF's, by up to 0.6 eV, and some metals' were off by as large a share or more. A small shift whose initial- and final-state parts nearly cancel can be off by a larger one. A member with unlike atoms of an element gives the sort that its note names. Unless the quantity names an element, that atom can be of another element from one member to the next, as the one that binds comes first. Outside metals each face has its own zero, its vacuum level, so a change of binding energy between faces includes that of their potentials, and spectra wouldn't show it as it stands. Members can differ in their site and coverage, and their own records have the known errors."], "members": [{"member": "bare amorphous Al₂O₃", "note": "2p3/2 of Ga in C2H6Ga, bonded to 2 C, and to 2 O of the surface; counted from free GaMe3's Ga bonded to 3 C; its sort is unchecked against measurements", "r²SCAN": -0.26, "HSE06": -0.22, "PBEsol": -0.34}, {"member": "amorphous Al₂O₃ with 7.2 F per nm²", "note": "2p3/2 of Ga in C2H6Ga, bonded to 2 C, and to F of the surface; counted from free GaMe3's Ga bonded to 3 C; its sort is unchecked against measurements", "r²SCAN": 2.39, "HSE06": 2.47, "PBEsol": 2.23}], "agreement": {"margin": 0.1, "all methods": {"on_each_member's_sign": {"agree": 2, "disagree": 0}, "on_each_pair's_order": {"agree": 1, "disagree": 0}}, "HSE06 against r²SCAN": {"on_each_member's_sign": {"agree": 2, "disagree": 0}, "on_each_pair's_order": {"agree": 1, "disagree": 0}, "mean_difference": 0.06, "mean_absolute_difference_as_percent_of_the_mean_size": 4.5, "mean_absolute_difference_in_changes_between_members_as_percent_of_their_mean_size": 1.5}, "PBEsol against r²SCAN": {"on_each_member's_sign": {"agree": 2, "disagree": 0}, "on_each_pair's_order": {"agree": 1, "disagree": 0}, "mean_difference": -0.12, "mean_absolute_difference_as_percent_of_the_mean_size": 9.1, "mean_absolute_difference_in_changes_between_members_as_percent_of_their_mean_size": 3.0}}}, {"quantity": "C 1s binding energy from the clean face's vacuum level, in eV", "methods_and_checks": ["Plane-wave PAW DFT in VASP 6.6.1, as the difference of total energies with and without a core hole, corrected on a surface for the hole's periodic images. Each functional takes the same structure, which r²SCAN+rVV10 in our DFT code relaxed, mostly from a learned potential's proposal. Each element's binding energies are tied to one measured line, so the functionals' agreement on their size shows little, and it's their changes between members that test them. The runs have a frozen core, and on our test molecules r²SCAN's 2p shifts of Al, Si, P and S were on average 6 to 7% larger than all-electron PySCF's, by up to 0.6 eV, and some metals' were off by as large a share or more. A small shift whose initial- and final-state parts nearly cancel can be off by a larger one. A member with unlike atoms of an element gives the sort that its note names. Unless the quantity names an element, that atom can be of another element from one member to the next, as the one that binds comes first. Outside metals each face has its own zero, its vacuum level, so a change of binding energy between faces includes that of their potentials, and spectra wouldn't show it as it stands. Members can differ in their site and coverage, and their own records have the known errors."], "members": [{"member": "bare amorphous Al₂O₃", "note": "1s of C in CH3, bonded to 3 H, and to Al of the surface; its sort is unchecked against measurements", "r²SCAN": 288.79, "HSE06": 288.84, "PBEsol": 288.89}, {"member": "amorphous Al₂O₃ with 7.2 F per nm²", "note": "1s of C in CH3, bonded to 3 H, and to Al of the surface; its sort is unchecked against measurements", "r²SCAN": 289.8, "HSE06": 289.89, "PBEsol": 289.87}], "agreement": {"margin": 0.1, "all methods": {"on_each_member's_sign": {"agree": 2, "disagree": 0}, "on_each_pair's_order": {"agree": 1, "disagree": 0}}, "HSE06 against r²SCAN": {"on_each_member's_sign": {"agree": 2, "disagree": 0}, "on_each_pair's_order": {"agree": 1, "disagree": 0}, "mean_difference": 0.07, "mean_absolute_difference_as_percent_of_the_mean_size": 0.0, "mean_absolute_difference_in_changes_between_members_as_percent_of_their_mean_size": 4.0}, "PBEsol against r²SCAN": {"on_each_member's_sign": {"agree": 2, "disagree": 0}, "on_each_pair's_order": {"agree": 1, "disagree": 0}, "mean_difference": 0.085, "mean_absolute_difference_as_percent_of_the_mean_size": 0.0, "mean_absolute_difference_in_changes_between_members_as_percent_of_their_mean_size": 3.0}}}, {"quantity": "shift from free GaMe3's C bonded to 3 H and Ga, in eV", "methods_and_checks": ["Plane-wave PAW DFT in VASP 6.6.1, as the difference of total energies with and without a core hole, corrected on a surface for the hole's periodic images. Each functional takes the same structure, which r²SCAN+rVV10 in our DFT code relaxed, mostly from a learned potential's proposal. Each element's binding energies are tied to one measured line, so the functionals' agreement on their size shows little, and it's their changes between members that test them. The runs have a frozen core, and on our test molecules r²SCAN's 2p shifts of Al, Si, P and S were on average 6 to 7% larger than all-electron PySCF's, by up to 0.6 eV, and some metals' were off by as large a share or more. A small shift whose initial- and final-state parts nearly cancel can be off by a larger one. A member with unlike atoms of an element gives the sort that its note names. Unless the quantity names an element, that atom can be of another element from one member to the next, as the one that binds comes first. Outside metals each face has its own zero, its vacuum level, so a change of binding energy between faces includes that of their potentials, and spectra wouldn't show it as it stands. Members can differ in their site and coverage, and their own records have the known errors."], "members": [{"member": "bare amorphous Al₂O₃", "note": "1s of C in CH3, bonded to 3 H, and to Al of the surface; counted from free GaMe3's C bonded to 3 H and Ga; its sort is unchecked against measurements", "r²SCAN": -0.78, "HSE06": -0.75, "PBEsol": -0.79}, {"member": "amorphous Al₂O₃ with 7.2 F per nm²", "note": "1s of C in CH3, bonded to 3 H, and to Al of the surface; counted from free GaMe3's C bonded to 3 H and Ga; its sort is unchecked against measurements", "r²SCAN": 0.23, "HSE06": 0.29, "PBEsol": 0.19}], "agreement": {"margin": 0.1, "all methods": {"on_each_member's_sign": {"agree": 2, "disagree": 0}, "on_each_pair's_order": {"agree": 1, "disagree": 0}}, "HSE06 against r²SCAN": {"on_each_member's_sign": {"agree": 2, "disagree": 0}, "on_each_pair's_order": {"agree": 1, "disagree": 0}, "mean_difference": 0.045, "mean_absolute_difference_as_percent_of_the_mean_size": 8.9, "mean_absolute_difference_in_changes_between_members_as_percent_of_their_mean_size": 3.0}, "PBEsol against r²SCAN": {"on_each_member's_sign": {"agree": 2, "disagree": 0}, "on_each_pair's_order": {"agree": 1, "disagree": 0}, "mean_difference": -0.025, "mean_absolute_difference_as_percent_of_the_mean_size": 5.0, "mean_absolute_difference_in_changes_between_members_as_percent_of_their_mean_size": 3.0}}}, {"quantity": "shift from the substrate's own line, of a surface atom that the species has changed, in eV", "methods_and_checks": ["Plane-wave PAW DFT in VASP 6.6.1, as the difference of total energies with and without a core hole, corrected on a surface for the hole's periodic images. Each functional takes the same structure, which r²SCAN+rVV10 in our DFT code relaxed, mostly from a learned potential's proposal. Each element's binding energies are tied to one measured line, so the functionals' agreement on their size shows little, and it's their changes between members that test them. The runs have a frozen core, and on our test molecules r²SCAN's 2p shifts of Al, Si, P and S were on average 6 to 7% larger than all-electron PySCF's, by up to 0.6 eV, and some metals' were off by as large a share or more. A small shift whose initial- and final-state parts nearly cancel can be off by a larger one. A member with unlike atoms of an element gives the sort that its note names. Unless the quantity names an element, that atom can be of another element from one member to the next, as the one that binds comes first. Outside metals each face has its own zero, its vacuum level, so a change of binding energy between faces includes that of their potentials, and spectra wouldn't show it as it stands. Members can differ in their site and coverage, and their own records have the known errors."], "members": [{"member": "bare amorphous Al₂O₃", "note": "1s of surface O bonded to 2 Al, and to Ga of the species; its sort is unchecked against measurements", "r²SCAN": -0.67, "HSE06": -0.64, "PBEsol": -0.59}, {"member": "amorphous Al₂O₃ with 7.2 F per nm²", "note": "2p3/2 of surface Al bonded to 3 O and F, and to C of the species; its sort is unchecked against measurements", "r²SCAN": -0.18, "HSE06": -0.2, "PBEsol": -0.19}], "agreement": {"margin": 0.1, "all methods": {"on_each_member's_sign": {"agree": 2, "disagree": 0}, "on_each_pair's_order": {"agree": 1, "disagree": 0}}, "HSE06 against r²SCAN": {"on_each_member's_sign": {"agree": 2, "disagree": 0}, "on_each_pair's_order": {"agree": 1, "disagree": 0}, "mean_difference": 0.005, "mean_absolute_difference_as_percent_of_the_mean_size": 5.9, "mean_absolute_difference_in_changes_between_members_as_percent_of_their_mean_size": 10.2}, "PBEsol against r²SCAN": {"on_each_member's_sign": {"agree": 2, "disagree": 0}, "on_each_pair's_order": {"agree": 1, "disagree": 0}, "mean_difference": 0.035, "mean_absolute_difference_as_percent_of_the_mean_size": 10.6, "mean_absolute_difference_in_changes_between_members_as_percent_of_their_mean_size": 18.4}}}]}